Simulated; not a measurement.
{"formula": "Tl3TaS4", "space_group": "I-43m", "property": "relaxed structure and ground state", "method": {"name": "vdW-DF2", "program": "VASP 6.6.1", "in_general": "The crystal is relaxed with density functional theory in VASP, a plane-wave PAW code, using vdW-DF2, a nonlocal van der Waals functional, with spin. DFT starts from a learned potential's guess (PET-MAD or PET-OMat) where that lies near the starting structure, and from the starting structure too where the guess goes far. A few collinear magnetic orders are tried wherever a moment survives, and the relaxation keeps the starting symmetry unless such an order lowers it. All this is at 0 K, for perfectly ordered crystals, without zero-point energy, spin–orbit coupling or a Hubbard U. VASP gives the energies, forces and stresses, and our own optimiser moves the atoms and the cell, with the stress corrected for the finite cutoff.", "caveats": ["Spin–orbit coupling, which is left out, may narrow this gap. In our tests on 202 insulators with thallium, pooled over methods from PBE and r²SCAN to hybrids and G₀W₀, it took 0.15 eV off the gap in the median, and up to 1.0."]}, "structure": {"cell": {"a": 8.029}, "sites": [["Tl", "6b", 0, 0.5, 0.5], ["Ta", "2a", 0, 0, 0], ["S", "8c", 0.1672, 0.1672, 0.1672]], "relaxed_in": "vdW-DF2", "starting_structure": "a measured one from the Crystallography Open Database", "before_relaxation": {"space_group": "I-43m", "cell": {"a": 7.67}, "sites": [["Tl", "6b", 0, 0.5, 0.5], ["Ta", "2a", 0, 0, 0], ["S", "8c", 0.18, 0.18, 0.18]]}}, "values": {"volume_Å3_per_atom": 32.35, "density_g_per_cm3": 5.92, "formation_energy_eV_per_atom": -0.901, "band_gap_eV": 2.37, "least_direct_gap_eV": 2.37, "magnetic_order": "none"}, "measured": ["Measured at an unlisted temperature: a = 7.670 Å (Crevecoeur, Acta Crystallographica 17, 757, 1964; COD 2310548). The relaxed volume is 14.7% larger. In the measured cell, the relaxed fractional coordinates put every atom within 0.17 Å of its measured place. One Ta atom's 4 nearest S in the measured crystal lie at a mean of 2.39 Å, and in the relaxed one the same atoms lie at a mean of 2.33 Å. Either the calculation or the measurement may be at fault, since published coordinates are often much less sure than the cell."], "notes_on_the_results": {"notes": ["Relaxed Tl₃TaS₄: space group I-43m, 8 atoms in the primitive cell, 32.35 Å³ per atom, 5.92 g/cm³", "Neighbours: Tl has 4 S at 3.28 Å [TlS₄, with angles of 71 and 132°]. Ta has 4 S at 2.32 Å [TaS₄ tetrahedron]. S has 1 Ta at 2.32 Å and 3 Tl at 3.28 Å.", "Formation energy: −0.901 eV per atom, from hcp Tl (space group P6_3/mmc), bcc Ta (space group Im-3m) and orthorhombic S₈ (space group Fddd).", "Magnetism: no moments survive from a start with parallel spins.", "Band gap (vdW-DF2): 2.37 eV, direct, at H. Spin–orbit coupling, which is left out, may narrow this gap. In our tests on 202 insulators with thallium, pooled over methods from PBE and r²SCAN to hybrids and G₀W₀, it took 0.15 eV off the gap in the median, and up to 1.0."]}, "run_times": {"this_calculation": ["VASP, vdW-DF2 single point (8 atoms, 3×3×3 k-mesh, spin-polarised, light settings): 44 s on 16 vCPUs (AMD EPYC).", "The learned potential PET-OMat, finite-difference Hessian to precondition DFT's relaxation, 2 runs (8 atoms): 12 s each on 4 vCPUs (AMD EPYC).", "VASP, vdW-DF2 relaxation, 2 runs (8 atoms): 2.4 min (5×5×5 k-mesh, 3 steps) and 2.6 min (3×3×3 k-mesh, 4 steps) on 16 vCPUs.", "VASP, vdW-DF2 single point with band energies (8 atoms, 32 k-points, bands at 29 k-points): 74 s on 16 vCPUs (AMD EPYC).", "Together these used 1.9 vCPU-hours."]}}